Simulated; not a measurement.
{"formula": "Cs2SnP2Se6", "space_group": "P2_1/c", "property": "relaxed structure and ground state", "method": {"name": "rev-vdW-DF2", "program": "VASP 6.6.1", "in_general": "The crystal is relaxed with density functional theory in VASP, a plane-wave PAW code, using rev-vdW-DF2, a nonlocal van der Waals functional, with spin. DFT starts from a learned potential's guess (PET-MAD or PET-OMat) where that lies near the starting structure, and from the starting structure too where the guess goes far. A few collinear magnetic orders are tried wherever a moment survives, and the relaxation keeps the starting symmetry unless such an order lowers it. All this is at 0 K, for perfectly ordered crystals, without zero-point energy, spin–orbit coupling or a Hubbard U. VASP gives the energies, forces and stresses, and our own optimiser moves the atoms and the cell, with the stress corrected for the finite cutoff."}, "values": {"volume_Å3_per_atom": 32.75, "density_g_per_cm3": 4.24, "formation_energy_eV_per_atom": -0.605, "band_gap_eV": 1.6, "least_direct_gap_eV": 1.63, "magnetic_order": "none"}, "structure": {"cell": {"a": 10.162, "b": 13.04, "c": 10.901, "beta": 94.06}, "sites": [["Cs", "4e", 0.1166, 0.1661, 0.1002], ["Cs", "4e", 0.3469, 0.6566, 0.8467], ["Sn", "4e", 0.2751, 0.0165, 0.7319], ["P", "4e", 0.0256, 0.0399, 0.4114], ["P", "4e", 0.4721, 0.5803, 0.468], ["Se", "4e", 0.007, 0.5803, 0.7654], ["Se", "4e", 0.1312, 0.6582, 0.1196], ["Se", "4e", 0.2222, 0.1067, 0.4405], ["Se", "4e", 0.2516, 0.5774, 0.4654], ["Se", "4e", 0.4356, 0.1917, 0.9037], ["Se", "4e", 0.4623, 0.095, 0.2198]], "relaxed_in": "rev-vdW-DF2", "starting_structure": "a measured one from the Crystallography Open Database", "before_relaxation": {"space_group": "P2_1/c", "cell": {"a": 10.23, "b": 12.99, "c": 10.95, "beta": 94.53}, "sites": [["Cs", "4e", 0.114, 0.1658, 0.0978], ["Cs", "4e", 0.3426, 0.6563, 0.8407], ["Sn", "4e", 0.2774, 0.0184, 0.7303], ["P", "4e", 0.022, 0.0396, 0.4123], ["P", "4e", 0.4707, 0.5792, 0.4663], ["Se", "4e", 0.0004, 0.5792, 0.7695], ["Se", "4e", 0.1366, 0.6526, 0.1178], ["Se", "4e", 0.2126, 0.1068, 0.4346], ["Se", "4e", 0.2551, 0.5718, 0.4591], ["Se", "4e", 0.4426, 0.1911, 0.9076], ["Se", "4e", 0.4643, 0.094, 0.217]]}}, "measured": ["Measured at 293 K: a = 10.230 Å, b = 12.990 Å, c = 10.950 Å and β = 94.53° (Haynes et al., Journal of the American Chemical Society, 2017; COD 4131436). The relaxed volume is 0.7% smaller. In the measured cell, the relaxed fractional coordinates put every atom within 0.12 Å of its measured place."], "notes_on_the_results": {"notes": ["Relaxed Cs₂SnP₂Se₆: space group P2_1/c, 44 atoms in the primitive cell, 32.75 Å³ per atom, 4.24 g/cm³", "Neighbours: Cs1 has 11 Se at 3.64 to 4.24 Å [1 more Se at 4.84 Å]. Cs2 has 10 Se at 3.64 to 4.33 Å and 2 P at 3.86 and 4.25 Å [1 more P at 4.52 Å]. Sn has 6 Se at 2.85 to 3.39 Å. P1 has 3 Se (1 at 2.18 and 2 at 2.23 Å) and 1 P at 2.29 Å. P2 has 3 Se (1 at 2.18, 1 at 2.21 and 1 at 2.24 Å), 1 P at 2.27 Å and 1 Cs at 3.86 Å. Se1, Se2 and Se4 have 1 P at 2.23 to 2.24 Å, 1 Sn at 2.85 to 2.99 Å (P–Se–Sn 80 to 83°) and 4 Cs at 3.64 to 4.33 Å. Se3, Se5 and Se6 have 1 P at 2.18 to 2.21 Å, 1 Sn at 3.05 to 3.39 Å and 3 Cs at 3.64 to 4.02 Å. The shortest Sn–P distance is 3.39 Å.", "Formation energy: −0.605 eV per atom, from bcc Cs (space group Im-3m), grey Sn (space group Fd-3m), black P (space group Cmce; measured enthalpies usually start from red P or else from white P, which lies higher) and trigonal Se (space group P3_121).", "Magnetism: no moments survive from a start with parallel spins.", "Band gap (rev-vdW-DF2): 1.60 eV, indirect, from a point near k = (0.34, 0, −0.27) to Γ. At their nearest, the two edges' k-points lie 0.25 Å⁻¹ apart. The least direct gap is 1.63 eV, at Γ. Here k is in the reciprocal axes of the conventional cell."]}, "run_times": {"this_calculation": ["The learned potential PET-MAD, first guess at the structure, which DFT may not use (44 atoms): 12 s on 4 vCPUs (AMD EPYC).", "VASP, rev-vdW-DF2 single point, 2 runs (44 atoms): 7.6 min (16 k-points) and 8.0 min (4 k-points, spin-polarised, light settings) on 32 vCPUs (AMD EPYC).", "The learned potential PET-OMat, finite-difference Hessian to precondition DFT's relaxation (44 atoms): 18 s on 4 vCPUs (AMD EPYC).", "VASP, rev-vdW-DF2 relaxation (44 atoms, 4 k-points, 5 steps): 17 min on 32 vCPUs (Intel Xeon).", "VASP, rev-vdW-DF2 single point with band energies (44 atoms, 8 k-points, bands at 60 k-points): 37 min on 32 vCPUs (AMD EPYC).", "Together these used 37 vCPU-hours."]}}